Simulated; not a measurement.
{"formula": "C2H10O3S", "space_group": "P2_1/c", "property": "relaxed structure and formation energy", "method": {"name": "r²SCAN+rVV10", "program": "dft", "known_error": "On molecular and organic crystals with hydrogen in our tests, none with a Hubbard U, it put 14 formation energies 0.1 eV per atom below their measured enthalpies, and made volumes 5% too small, on average. Its competing phases and elements may have used any of our builds. Put on one zero, their energies agreed within 0.13 meV per atom in nine of ten, but about one magnetic run in fifty ended in another state."}, "notes": ["The hull is built from a list of measured and predicted phases of these elements, in the same method. Most of those were relaxed by a learned potential and then loosely by DFT, which in a few left the potential's cell as it was.", "The formation energy leaves out zero-point energy, which matters with so much hydrogen.", "The cohesive energy is relative to free atoms, and not to free molecules.", "An organic compound can lie far above the hull and still keep, since its bonds change only over high barriers.", "The groups are judged by their atoms' distances, and leave out bonds to metals.", "A label such as C1 counts that element's sites, in the structure's order.", "The formation energy is relative to graphite, H₂ molecules, O₂ molecules and orthorhombic S₈.", "Our list of phases has no other structure of this formula, so none was compared.", "In a crystal of molecules, the gap in r²SCAN+rVV10 was typically 35 to 45% narrower than by G₀W₀ in our tests."], "values": {"formation_energy_eV_per_atom": -0.584, "energy_above_hull_meV_per_atom": 97, "cohesive_energy_eV_per_atom": 3.73, "band_gap_eV": 5.24, "gap_is_direct": false, "least_direct_gap_eV": 5.35, "density_g_per_cm3": 1.35, "volume_Å3_per_atom": 8.8, "magnetic_order": "none", "covalent_groups_of_non_metals_per_formula_unit": {"C2H6OS": 1, "H2O": 2}, "dimensions_of_bonding": 0, "is_polar": false, "nearest_neighbours_Å": {"H–O": 0.98, "C–H": 1.09, "O–S": 1.53}, "neighbours": {"C1 and C2": "3 H at 1.09 Å and 1 S at 1.79 Å", "H1, H2, H3, H4, H8 and H9": "1 C at 1.09 Å", "H5": "1 O at 0.98 Å, facing 1 O at 1.78 Å (O–H···O 174°)", "H6, H7 and H10": "1 O at 0.98 to 0.99 Å, facing 1 O at 1.71 to 1.75 Å (O–H···O 168 to 172°)", "O1": "1 S at 1.53 Å", "O2 and O3": "2 H at 0.98 to 0.99 Å (107° apart)", "S": "1 O at 1.53 Å and 2 C at 1.79 Å"}, "lowest_mixture_of_other_formulas": [{"formula": "H2O", "space_group": "R-3", "share_of_atoms": 0.562, "formation_energy_eV_per_atom": -1.067, "structure_is_from": "the Materials Project"}, {"formula": "CH4", "space_group": "I-43m", "share_of_atoms": 0.312, "formation_energy_eV_per_atom": -0.258, "structure_is_from": "the Materials Project"}, {"formula": "C", "share_of_atoms": 0.062}, {"formula": "S", "share_of_atoms": 0.062}], "energy_above_that_mixture_meV_per_atom": 97}, "measured": ["Measured at 175 K: a = 6.302 Å, b = 9.057 Å, c = 11.220 Å and β = 105.97° (Fortes et al., Acta Crystallographica B, 2020; COD 2108650). That crystal had deuterium in place of hydrogen. The relaxed volume is 8.5% smaller. In the measured cell, the relaxed fractional coordinates put every atom but H within 0.16 Å of its measured place, and every H within 0.23 Å.", "Measured: volume 9.62 Å³/atom (175 K, diffraction)."], "structure": {"cell": {"a": 6.29, "b": 8.812, "c": 10.573, "beta": 106.02}, "sites": [["C", "4e", 0.0319, 0.2229, 0.4561], ["C", "4e", 0.2881, 0.6667, 0.9254], ["H", "4e", 0.0498, 0.6493, 0.1258], ["H", "4e", 0.1321, 0.1928, 0.924], ["H", "4e", 0.1298, 0.1567, 0.5391], ["H", "4e", 0.1552, 0.6157, 0.8482], ["H", "4e", 0.2177, 0.1249, 0.217], ["H", "4e", 0.2297, 0.0052, 0.7931], ["H", "4e", 0.3529, 0.1475, 0.7563], ["H", "4e", 0.3567, 0.586, 0.0042], ["H", "4e", 0.4187, 0.7102, 0.8857], ["H", "4e", 0.4707, 0.0827, 0.2612], ["O", "4e", 0.0563, 0.5801, 0.3763], ["O", "4e", 0.3176, 0.0399, 0.7353], ["O", "4e", 0.3621, 0.1591, 0.2713], ["S", "4e", 0.1782, 0.676, 0.4945]], "relaxed_in": "r²SCAN+rVV10", "before_relaxation": {"source": "a measured one, of the deuterated compound, from the Crystallography Open Database", "space_group": "P2_1/c", "cell": {"a": 6.302, "b": 9.057, "c": 11.22, "beta": 105.97}, "sites": [["C", "4e", 0.0138, 0.2333, 0.4576], ["C", "4e", 0.3031, 0.6676, 0.9313], ["H", "4e", 0.0736, 0.6643, 0.1202], ["H", "4e", 0.1072, 0.1835, 0.9254], ["H", "4e", 0.1143, 0.1682, 0.536], ["H", "4e", 0.1646, 0.6148, 0.8663], ["H", "4e", 0.207, 0.1284, 0.2129], ["H", "4e", 0.23, 0.0038, 0.7893], ["H", "4e", 0.3417, 0.144, 0.7511], ["H", "4e", 0.3821, 0.6014, 0.0146], ["H", "4e", 0.4289, 0.7086, 0.8926], ["H", "4e", 0.4542, 0.0827, 0.2584], ["O", "4e", 0.0742, 0.5863, 0.3792], ["O", "4e", 0.3175, 0.0399, 0.7366], ["O", "4e", 0.3525, 0.1553, 0.2641], ["S", "4e", 0.1955, 0.6746, 0.4904]]}}, "notes_on_the_results": {"notes": ["DFT reaches this structure both by itself and after a learned potential has taken the relaxation's first steps. No distortion of lower symmetry was looked for, except any that an order of spins or orbitals brings, so the crystal may be unstable against one.", "Its volume ends 9% smaller than in the measured structure from which it began. The calculation leaves out thermal and zero-point expansion.", "The strongest bonds, judged by their lengths, form separate C₂H₆OS and H₂O groups, and the shortest contact between those is H–O at 1.71 Å. That joins two of one kind of part, and not parts of different kinds. Between atoms other than H it is O–O at 2.68 Å.", "The relaxed crystal is itself among the listed phases, and the Materials Project or the COD lists a sample in its space group.", "No moments survive from a start with parallel spins.", "The band gap is indirect, from Γ to the zone-boundary point k = (0.5, 0, 0). The least direct gap lies at the zone-boundary point k = (0.5, 0, 0). Here k is in the reciprocal axes of the conventional cell."]}, "run_times": {"relaxation_and_ground_state": ["The learned potential PET-MAD, first guess at the structure, which DFT may not use (64 atoms): 19 s on 4 vCPUs (Intel Xeon).", "r²SCAN+rVV10 single point, 2 runs (64 atoms, 16 k-points, spin-polarised): 13 to 16 s each on 16 vCPUs (AMD EPYC).", "r²SCAN+rVV10 relaxation, 4 runs (64 atoms): from 16 s (72 k-points, 2 steps) to 33 s (16 k-points, 14 steps) on 16 vCPUs (AMD EPYC), summing to 91 s.", "r²SCAN+rVV10 single point with band energies, 2 runs (64 atoms, 20 k-points): 11 s (bands at 21 k-points) and 21 s (bands at 69 k-points) on 16 vCPUs (AMD EPYC).", "Together these used 42 vCPU-minutes."]}}